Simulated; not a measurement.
{"formula": "BaGa2O4", "space_group": "Ama2", "property": "Seebeck coefficient against doping and temperature", "of": {"carriers": "electrons"}, "method": {"name": "Boltzmann equation at a constant relaxation time, on r²SCAN's bands with spin–orbit coupling", "program": "The DFT code and BoltzTraP2 26.3.1", "known_error": "In our only tests with gaps over 1 eV in r²SCAN, on three oxides and TiCoSb, whose gaps reach 2.2 eV, it fell short of all 14 measured coefficients, typically by a third. Our checks add no k-points between the lines that a note describes, so a value can occasionally be off by several times what they show, above all where many bands cross near an edge, as in a supercell."}, "notes": ["Each mass is that of one parabolic band with as many electrons and the same conductivity or Seebeck coefficient.", "The values without an axis are for grains of all orientations side by side.", "While one sign of carrier conducts, the coefficient depends on how the relaxation time changes with energy, and not on its length. The second set of values has scattering in proportion to the density of states, which in doped crystals missed measurements by more, nearly always falling short, and sometimes had the wrong sign.", "The highest power factor is sought among the dopings of 10¹⁷ to 10²¹ per cm³ that give the coefficient the carriers' own sign, and leave the Fermi level within 0.5 eV of the gap.", "Doping only moves the Fermi level in the static crystal's bands, which is crude at 10²¹ per cm³. Phonon drag and polarons are left out, and whether the crystal can be so doped or so heated isn't calculated.", "The remaining notes are on the crystal's structure and ground state.", "The gap in r²SCAN is typically 20 to 30% too narrow, by our tests."], "caution": "Some of these results are doubtful; see the notes after them.", "values": {"net_doping_per_cm3": [1e+18, 1e+19, 1e+20, 1e+21], "seebeck_coefficient_microvolt_per_K": {"300 K": [-372, -185, -55, null], "600 K": [-463, -268, -103, null], "900 K": [-517, -321, -142, null]}, "seebeck_coefficient_with_scattering_by_density_of_states_microvolt_per_K": {"300 K": [-327, -145, -33, null], "600 K": [-414, -222, -68, null], "900 K": [-466, -270, -99, null]}, "seebeck_coefficient_by_axis_microvolt_per_K": {"a": {"300 K": [-372, -184, -55, null], "600 K": [-462, -268, -103, null], "900 K": [-516, -320, -142, null]}, "b": {"300 K": [-372, -185, -55, null], "600 K": [-462, -268, -103, null], "900 K": [-516, -320, -142, null]}, "c": {"300 K": [-372, -185, -55, null], "600 K": [-463, -269, -104, null], "900 K": [-518, -322, -144, null]}}, "conductivity_over_relaxation_time_1e18_per_ohm_m_s": {"300 K": [0.071, 0.7, 6.6, null], "600 K": [0.069, 0.68, 6.5, null], "900 K": [0.066, 0.66, 6.3, null]}, "conductivity_over_relaxation_time_by_axis_1e18_per_ohm_m_s": {"a": {"300 K": [0.066, 0.66, 6.1, null], "600 K": [0.064, 0.63, 6.0, null], "900 K": [0.061, 0.61, 5.8, null]}, "b": {"300 K": [0.069, 0.68, 6.4, null], "600 K": [0.066, 0.66, 6.2, null], "900 K": [0.064, 0.64, 6.1, null]}, "c": {"300 K": [0.078, 0.77, 7.3, null], "600 K": [0.075, 0.75, 7.2, null], "900 K": [0.073, 0.73, 7.0, null]}}, "fermi_level_above_the_conduction_band_bottom_eV": {"300 K": [-0.05, 0.03, 0.19, null], "600 K": [-0.15, -0.02, 0.18, null], "900 K": [-0.27, -0.09, 0.16, null]}, "conductivity_mass_in_electron_masses": {"300 K": [0.4, 0.4, 0.43, null], "600 K": [0.41, 0.41, 0.44, null], "900 K": [0.43, 0.43, 0.45, null]}, "seebeck_mass_in_electron_masses": {"300 K": [0.39, 0.39, 0.4, null], "600 K": [0.39, 0.39, 0.4, null], "900 K": [0.4, 0.4, 0.41, null]}, "highest_power_factor_over_relaxation_time_1e10_W_per_m_K2_s": {"300 K": 2.6, "600 K": 7.1, "900 K": 13}, "doping_at_that_power_factor_per_cm3": {"300 K": 2e+19, "600 K": 6e+19, "900 K": 1e+20}, "seebeck_coefficient_at_that_power_factor_microvolt_per_K": {"300 K": -136, "600 K": -133, "900 K": -135}, "gap_of_these_bands_eV": 3.71}, "structure": {"cell": {"a": 8.887, "b": 9.323, "c": 5.334}, "sites": [["Ba", "4b", 0.25, 0.0035, 0], ["Ga", "8c", 0.053, 0.3276, 0.0229], ["O", "4a", 0, 0, 0.6642], ["O", "4b", 0.25, 0.3007, 0.1188], ["O", "8c", 0.0398, 0.3248, 0.6795]], "relaxed_in": "r²SCAN", "starting_structure": "a calculated one from the Open Quantum Materials Database"}, "ground_state": {"method": "r²SCAN", "program": "dft", "energy_above_hull_meV_per_atom": 11, "magnetic_order": "none"}, "notes_on_the_results": {"notes": ["The bands have a gap of 3.71 eV, against a gap of 3.72 eV without spin–orbit coupling.", "Within 0.3 eV of their bottom, the conduction bands have minima at Γ (one valley).", "The sums count the calculated bands' states within 1.2 eV of the band edges, with BoltzTraP2's limit on the Fermi function's argument (fd._FD_XMAX) set to 60. For the second set, our script finds the mean squared velocity at each energy in bins of 0.005 meV, on up to eight randomly shifted k-meshes.", "BoltzTraP2 interpolated the bands from 337 k-points that symmetry leaves distinct, and misses further points near the edges by about 1 meV. The crystal's lattice planes lie up to 8.9 Å apart, so each k-point near a band edge was put on a line of 12 across the zone, at right angles to those planes. As a check, the sums were repeated with lines of half as many, and with a Fourier series that is smoother from one line to the next, each time with other random shifts. That changes the given tables of Seebeck coefficients and conductivities by 5% or less, with a coefficient's size taken as at least 86 μV/K and at most 500.", "A null Seebeck coefficient at one doping is where the Fermi level would lie over 0.5 eV beyond the gap, which wasn't calculated.", "The remaining notes are on the crystal's structure and ground state.", "The crystal lies 11 meV per atom above another structure of this formula, one built by analogy with a form of BaFe₂O₄, in space group Cmc2_1."]}, "run_times": {"this_property": ["r²SCAN+SOC single point with band energies, 3 runs (14 atoms, 48 k-points): from 12 s (bands at 29 k-points) to 21 s (bands at 80 k-points) on 16 vCPUs (AMD EPYC), summing to 49 s.", "r²SCAN+SOC single point with band energies (14 atoms, 48 k-points, bands at 222 k-points): 3.3 min on 16 vCPUs (Intel Xeon).", "BoltzTraP2, band interpolation and Boltzmann transport, 3 runs (14 atoms, 28 bands): from 36 s (337 irreducible k-points) to 40 s (224 irreducible k-points) on 4 vCPUs (AMD EPYC), summing to 1.9 min.", "BoltzTraP2, band interpolation and search for valleys (14 atoms, 28 bands, 121 irreducible k-points): 4 s on 4 vCPUs (AMD EPYC).", "Together these used 74 vCPU-minutes."]}}